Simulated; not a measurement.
{"formula": "Na2HfSe2S", "space_group": "C2/m", "property": "electric field gradients and quadrupole couplings", "method": {"name": "r²SCAN", "program": "dft", "known_error": "In our tests on 74 crystals, 83 quadrupole couplings of various elements lay typically 10% from the measured ones, and within 25% four times in five, though small ones can be far off."}, "notes": ["The gradients are for atoms at rest. Vzz is the tensor's principal value of largest size. A coupling is the size of eQVzz/h, for the isotope's tabulated quadrupole moment Q (Stone, IAEA, INDC(NDS)-0833, 2021). A site's number counts its element's sites in the structure's order.", "Spin–orbit coupling is left out, which can move the gradients at and beside Hf. In our tests it moved some heavy elements' by next to nothing, and Bi's in Bi₂Se₃ by over half.", "The remaining notes are on the crystal's structure and ground state.", "The gap in r²SCAN is typically 20 to 30% too narrow, by our tests."], "structure": {"cell": {"a": 6.858, "b": 11.75, "c": 7.118, "beta": 108.7}, "sites": [["Na", "2a", 0, 0, 0], ["Na", "2d", 0, 0.5, 0.5], ["Na", "4g", 0, 0.3479, 0], ["Hf", "4h", 0, 0.1619, 0.5], ["Se", "8j", 0.2441, 0.1807, 0.2729], ["S", "4i", 0.206, 0, 0.7144]], "relaxed_in": "r²SCAN", "starting_structure": "a calculated one from the Open Quantum Materials Database"}, "values": {"sites": {"Na1": {"Vzz_1e21_V_per_m2": -0.61, "asymmetry": 0.2, "Vzz_axis": "towards a neighbouring S", "isotope": "23Na", "quadrupole_coupling_size_MHz": 1.54, "highest_NQR_line_MHz": 0.775}, "Na2": {"Vzz_1e21_V_per_m2": 0.35, "asymmetry": 0.23, "Vzz_axis": "at 24° to its shortest bond (to S)", "isotope": "23Na", "quadrupole_coupling_size_MHz": 0.88, "highest_NQR_line_MHz": 0.444}, "Na3": {"Vzz_1e21_V_per_m2": -0.37, "asymmetry": 0.6, "Vzz_axis": "at 43° to its shortest bond (to Se)", "isotope": "23Na", "quadrupole_coupling_size_MHz": 0.941, "highest_NQR_line_MHz": 0.498}, "Hf": {"Vzz_1e21_V_per_m2": 2.05, "asymmetry": 0.62, "isotope": "177Hf", "quadrupole_coupling_size_MHz": 167, "highest_NQR_line_MHz": 34.3}, "Se": {"Vzz_1e21_V_per_m2": -4.5, "asymmetry": 0.28}, "S": {"Vzz_1e21_V_per_m2": -1.64, "asymmetry": 0.07, "isotope": "33S", "quadrupole_coupling_size_MHz": 2.74, "highest_NQR_line_MHz": 1.37}}}, "ground_state": {"method": "r²SCAN", "program": "dft", "energy_above_hull_meV_per_atom": 4, "magnetic_order": "none"}, "run_times": {"this_property": ["r²SCAN single point with electric field gradients (12 atoms, 160 k-points): 53 s on 4 vCPUs (Intel Xeon)."]}}